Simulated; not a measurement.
{"formula": "Ag2BeGeSe4", "space_group": "I-4", "property": "surface energy and band edges", "of": {"face": "(1 0 3)", "terminations": ["Se, with Ge at 0.58 Å beneath it as cut", "Ag, with Se at 0.29 Å and Ag at 0.75 Å beneath it as cut"]}, "method": {"name": "r²SCAN on a slab, with HSE06 for the band edges that are marked so", "program": "dft", "known_error": "We haven't tested such a face's values against measurement."}, "notes": ["The cut breaks 4.9 Ag–Se (2.65 to 2.66 Å), 3.3 Be–Se (2.24 Å) and 1.6 Ge–Se (2.39 Å) bonds per nm², for the two new faces together.", "The slab's two sides differ, so its energy and stress are their means, and any pair of numbers is in the order of the terminations.", "The slab is bare and stoichiometric. A learned potential (PET-OMat) chose its cut and starting positions, from which r²SCAN relaxed it, with its middle held. A reconstruction may have been missed.", "The remaining notes are on the crystal's structure and ground state.", "r²SCAN puts Cu's and Ag's filled d levels too high, so such a compound's gap is typically 0.6 to 1.1 eV too narrow, and can close."], "caution": "Some of these results are doubtful; see the notes after them.", "structure": {"cell": {"a": 5.937, "c": 10.444}, "sites": [["Ag", "2a", 0, 0, 0], ["Ag", "2c", 0, 0.5, 0.25], ["Be", "2b", 0, 0, 0.5], ["Ge", "2d", 0, 0.5, 0.75], ["Se", "8g", 0.2022, 0.2414, 0.6183]], "relaxed_in": "r²SCAN", "starting_structure": "a calculated one from the Alexandria database", "slab": {"atoms": 48, "thickness_A": 18.0, "surface_cell": {"a": 5.94, "b": 10.74, "gamma": 106.0}}}, "values": {"mean_surface_energy_J_per_m2": 0.45, "ionisation_energy_eV": null, "electron_affinity_eV": null, "mean_tensile_surface_stress_averaged_over_directions_N_per_m": 0.5, "outer_atoms_move_out_from_slab_middle_A": [{"Se": 0.13}, {"Ag": -0.78}]}, "ground_state": {"method": "r²SCAN", "program": "dft", "energy_above_hull_meV_per_atom": 8, "magnetic_order": "none"}, "notes_on_the_results": {"notes": ["Once relaxed, the slab seems to have an electric field inside, which tilts its levels from one face to the other. So its levels are unreliable, and aren't given as values.", "Relaxing forms new Ag–Ag bonds of 2.96 Å.", "Another cut of this face, which the learned potential puts about as low or lower, wasn't calculated to the end or failed a check."]}, "run_times": {"this_property": ["The learned potential PET-OMat, first guess at the structure, which DFT may not use (8 atoms): 7 s on 4 vCPUs (Intel Xeon).", "The learned potential PET-OMat, screening and relaxations of candidate slabs, 4 runs (at most 128 atoms): from 69 s (1 face) to 5.2 min (14 faces) on 16 vCPUs, summing to 10 min.", "r²SCAN single point, 28 runs: from 16 s (32 atoms, 6 k-points, cell with vacuum) to 12 min (96 atoms, 30 k-points, cell with vacuum) on 16 vCPUs (AMD EPYC), summing to 79 min.", "r²SCAN single point, 11 runs: from 14 s (8 atoms, 64 k-points) to 1.8 min (32 atoms, 15 k-points, cell with vacuum) on 4 vCPUs, summing to 6.1 min.", "r²SCAN relaxation in a fixed cell, 5 runs (cell with vacuum): from 40 s (24 atoms, 9 k-points, 6 steps) to 3.5 min (48 atoms, 12 k-points, 7 steps) on 16 vCPUs, summing to 9.0 min.", "HSE06 single point with band energies (8 atoms, 75 k-points, bands at 3 k-points): 24 s on 16 vCPUs (AMD EPYC).", "r²SCAN single point with band energies, 2 runs (8 atoms, bands at 1 k-point): 10 s (75 k-points) and 10 s (4×4×4 k-mesh) on 4 vCPUs (AMD EPYC).", "r²SCAN single point with band energies (48 atoms, 15 k-points, bands at 22 k-points, cell with vacuum): 2.3 min on 16 vCPUs (AMD EPYC).", "HSE06 single point, 2 runs (cell with vacuum): 14 min (24 atoms, 9 k-points) and 20 min (32 atoms, 6 k-points) on 16 vCPUs (AMD EPYC).", "Together these used 36 vCPU-hours.", "These runs were for 8 cuts of its faces together."]}}